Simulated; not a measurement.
{"formula": "Ca6Ga2Bi", "space_group": "Immm", "property": "Bader charges", "method": {"name": "r²SCAN, with Bader's analysis of the density", "program": "our DFT code", "known_error": "In our tests on over 100 crystals, our DFT code's and VASP's mean charges of an element differed by 0.01 e in the median, and by about 0.3 e at most, in perchlorates, where our DFT code's match a calculation with all the electrons."}, "notes": ["Sites are numbered by element in the order of the structure's list, and are given only where an element's atoms differ by 0.05 e or more.", "A Bader charge is not an oxidation state: in a salt it's usually smaller, and in an alloy it also counts how the atoms share the space.", "Our own script averages the atoms' charges, and gives any maximum of the density on a bond between two like atoms of a non-metal or metalloid to those atoms.", "Electrons between the atoms, as in an electride, count as an atom's unless the density has a maximum there.", "The values leave out spin–orbit coupling."], "caution": "The crystal's structure or ground state is in some doubt; see the notes after the results.", "values": {"mean_charges_e": {"Ca": 1.19, "Ga": -2.3, "Bi": -2.17}, "charges_of_unlike_sites_e": {"Ca1": 1.09, "Ca2": 1.22, "Ca3": 1.28, "Ga1": -2.39, "Ga2": -2.21, "Bi1": -2.36, "Bi2": -1.99}, "mean_basin_volumes_Å3": {"Ca": 19.4, "Ga": 47.4, "Bi": 64.3}, "electrons_outside_the_atoms_per_formula_unit": 0.39}, "structure": {"cell": {"a": 9.889, "b": 10.238, "c": 11.208}, "sites": [["Ca", "8l", 0, 0.2944, 0.2404], ["Ca", "8m", 0.1861, 0, 0.1669], ["Ca", "8n", 0.2765, 0.3172, 0], ["Ga", "4g", 0, 0.1572, 0], ["Ga", "4i", 0, 0, 0.3867], ["Bi", "2b", 0, 0.5, 0.5], ["Bi", "2d", 0.5, 0, 0.5]], "relaxed_in": "r²SCAN", "starting_structure": "a calculated one from the Alexandria database"}, "ground_state": {"method": "r²SCAN", "program": "our DFT code", "energy_above_hull_meV_per_atom": 59, "magnetic_order": "ferromagnetic", "kind_of_order_is_decided_in_this_method": false}, "notes_on_the_results": {"notes": ["The density has maxima away from the nuclei, whose 0.39 electrons per formula unit belong to no atom.", "The basins leave out 3% of the cell, where the density is under 0.001 electrons per bohr³ or belongs to no atom.", "The remaining notes are on the crystal's structure and ground state.", "The magnetic order is undecided, since a rougher run with opposed spins, which are slight within the atomic spheres, ended near or below parallel spins and wasn't followed up. DFT often gives a metal weak moments that the real one lacks, so this one's may not be real."]}, "run_times": {"this_property": ["Our DFT code, r²SCAN single point with Bader charges (18 atoms, 192 k-points, spin-polarised): 1.9 min on 16 vCPUs (Intel Xeon)."]}}